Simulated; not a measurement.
{"formula": "Cs2GeSe3", "space_group": "C2/m", "property": "electronic permittivity and Born charges", "method": {"name": "HSE06 perturbation theory, with the ions held, on the structure from r²SCAN+rVV10", "program": "dft", "known_error": "In our tests of HSE06 on 19 crystals without moments, the electronic permittivity was typically 2% from the measured one, and at worst 35% too low."}, "notes": ["Those differ slightly, which adds to the error of any difference between the runs, and can by itself fail a check.", "The indices and the reflectance, at normal incidence, hold well below the gap and above the vibrations, and the polarisability is by Clausius and Mossotti's relation. A single permittivity is a mean over directions, and the single index and the reflectance follow from the mean electronic permittivity. The principal indices are listed lowest first, and the birefringence is their spread.", "Tensors have x along a and y in the plane of a and b, and a Born tensor is that of the atom at its site's listed position, with a row for each direction of the field. An element's sites are numbered in the structure's order.", "The structure's stability wasn't tested in HSE06.", "The remaining notes are on the crystal's structure and ground state.", "The gap in r²SCAN+rVV10 is typically 20 to 30% too narrow, by our tests."], "caution": "Some of these results are doubtful; see the notes after them.", "values": {"electronic_permittivity": 3.89, "refractive_index": 1.97, "principal_refractive_indices": [1.887, 1.965, 2.059], "birefringence": 0.172, "reflectance_below_the_gap": 0.107, "electronic_polarisability_Å3_per_formula_unit": 26.0, "electronic_permittivity_tensor": [[3.91, 0, 0.12], [0, 3.56, 0], [0.12, 0, 4.19]], "born_charges_e": [{"site": "Cs1", "mean": 1.35, "tensor": [[1.17, 0, 0.31], [0, 1.39, 0], [0.2, 0, 1.47]]}, {"site": "Cs2", "mean": 1.32, "tensor": [[1.35, 0, -0.16], [0, 1.3, 0], [-0.06, 0, 1.3]]}, {"site": "Ge", "mean": 2.32, "tensor": [[2.48, 0, 0.27], [0, 1.25, 0], [0.3, 0, 3.23]]}, {"site": "Se1", "mean": -1.66, "tensor": [[-1.06, 0, -0.53], [0, -1.69, 0], [-0.53, 0, -2.22]]}, {"site": "Se2", "mean": -1.68, "tensor": [[-2.39, 0, -0.16], [0, -1.13, 0], [-0.37, 0, -1.54]]}, {"site": "Se3", "mean": -1.64, "tensor": [[-1.55, 0, 0.27], [0, -1.12, 0], [0.45, 0, -2.24]]}]}, "structure": {"cell": {"a": 14.068, "b": 7.383, "c": 10.244, "beta": 123.53}, "sites": [["Cs", "4i", 0.0847, 0, 0.3615], ["Cs", "4i", 0.2991, 0, 0.1782], ["Ge", "4i", 0.3844, 0, 0.8168], ["Se", "4g", 0, 0.2582, 0], ["Se", "4i", 0.2053, 0, 0.7722], ["Se", "4i", 0.3941, 0, 0.6001]], "relaxed_in": "r²SCAN+rVV10", "starting_structure": "a calculated one from the Materials Project"}, "ground_state": {"method": "r²SCAN+rVV10", "program": "dft", "energy_above_hull_meV_per_atom": 0, "magnetic_order": "none"}, "notes_on_the_results": {"notes": ["The field's k-mesh was a little too coarse. So HSE06's response is corrected by two thirds of the change that r²SCAN shows from that mesh to a converged one, since HSE06's electronic permittivity changed by about that share in our tests. Uncorrected, the mean electronic permittivity is 3.83.", "The remaining notes are on the crystal's structure and ground state.", "Learned potentials relaxed some other structures of this formula and put them higher, and DFT didn't calculate them, so one may still be lower."]}, "run_times": {"this_property": ["HSE06 single point (12 atoms, 12 k-points): 22 s on 16 vCPUs (Intel Xeon).", "HSE06 DFPT permittivity and Born charges with their ground state (12 atoms, 12 k-points): 9.2 min on 32 vCPUs (Intel Xeon).", "r²SCAN DFPT permittivity and Born charges with their ground state (12 atoms, 12 k-points): 82 s on 16 vCPUs (Intel Xeon).", "r²SCAN DFPT permittivity and Born charges with their ground state (12 atoms, 36 k-points, further k-points of its own for the field's response): 4 s on one H100 GPU.", "Together these used 5.4 vCPU-hours and 4 s of an H100."]}}